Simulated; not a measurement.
{"formula": "Cu4Ge", "space_group": "I4/m", "property": "surface energy and work function", "of": {"face": "(1 1 0)", "termination": "half a plane of Ge, with Cu at 0.81 Å beneath it as cut"}, "method": {"name": "r²SCAN on a slab", "program": "dft", "known_error": "In our r²SCAN tests, work functions were 0.2 eV too low on average and up to 0.7 (37 faces of 16 crystals), and five elements' mean surface energies within 21% of measurement; compounds' are untested."}, "notes": ["The surface stress is rough: in our test on one face of a metal, it went from 0.8 to 1.9 N/m with the mesh and the thickness.", "The cut leaves half of one plane on each side, and a face that ends in a whole plane can have very different values.", "The cut breaks 40.0 Cu–Ge (2.52 to 2.62 Å) and 26.6 Cu–Cu (2.57 to 2.61 Å) bonds per nm², for the two new faces together.", "The slab is bare and stoichiometric. A learned potential (PET-OMat) chose its cut and starting positions, from which r²SCAN relaxed it. A reconstruction may have been missed, and no other thickness was tried."], "caution": "The crystal's structure or ground state is in some doubt; see the notes after the results.", "values": {"surface_energy_J_per_m2": 1.31, "work_function_eV": 4.73, "tensile_surface_stress_averaged_over_directions_N_per_m": 1.5, "outer_atoms_move_out_from_slab_middle_A": {"Ge": -0.24}}, "structure": {"cell": {"a": 5.729, "c": 3.706}, "sites": [["Cu", "8h", 0.1952, 0.395, 0], ["Ge", "2a", 0, 0, 0]], "relaxed_in": "r²SCAN", "starting_structure": "a calculated one from the Alexandria database", "slab": {"atoms": 40, "thickness_A": 16.2, "surface_cell": {"a": 4.45, "b": 6.88, "gamma": 78.5}}}, "ground_state": {"method": "r²SCAN", "program": "dft", "energy_above_hull_meV_per_atom": 20, "magnetic_order": "none"}, "notes_on_the_results": {"notes": ["Another cut of this face gives 1.46 J/m², as the mean of its two sides.", "The remaining notes are on the crystal's structure and ground state.", "The crystal's relaxation moved far from the starting structure.", "The crystal's relaxation began in space group C2/m with 5 atoms in the primitive cell, and ended within 0.03 Å of the higher symmetry of space group I4/m."]}, "run_times": {"this_property": ["The learned potential PET-OMat, first guess at the structure, which DFT may not use (5 atoms): 13 s on 4 vCPUs (AMD EPYC).", "The learned potential PET-OMat, screening and relaxations of candidate slabs, 3 runs (at most 112 atoms): from 31 s (1 face) to 2.6 min (15 faces) on 16 vCPUs (AMD EPYC), summing to 3.7 min.", "r²SCAN relaxation in a fixed cell (30 atoms, 54 k-points, cell with vacuum, 4 steps): 5 s on one H100 GPU.", "r²SCAN relaxation in a fixed cell, 3 runs (cell with vacuum): from 37 s (20 atoms, 100 k-points, 4 steps) to 2.5 min (25 atoms, 81 k-points, 5 steps) on 16 vCPUs (Intel Xeon), summing to 4.5 min.", "r²SCAN single point, 5 runs: from 89 s (5 atoms, 3,224 k-points) to 3.1 min (30 atoms, 104 k-points, cell with vacuum) on 4 vCPUs, summing to 11 min.", "r²SCAN single point, 2 runs (cell with vacuum): 30 s (20 atoms, 225 k-points) and 66 s (25 atoms, 169 k-points) on 16 vCPUs.", "r²SCAN single point (40 atoms, 104 k-points, cell with vacuum): 6 s on one H100 GPU.", "Together these used 3.4 vCPU-hours and 11 s of an H100.", "These runs were for 4 cuts of its faces together."]}}